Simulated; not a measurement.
{"step": "O–H → H on another O, sought towards the channel's middle, in a cell of charge +1", "site": "one of the stack's own O atoms", "place": "0.5 Å into the amorphous InGaZnO₄ from interface 2, amorphous InGaZnO₄ over amorphous SiO₂", "stack": "amorphous SiO₂ on amorphous InGaZnO₄ (model 2)", "series": ["a proton's hop in amorphous SiO₂, towards the channel's middle, in a stack of amorphous SiO₂ on amorphous InGaZnO₄ (model 2), by its depth at interface 2, amorphous InGaZnO₄ over amorphous SiO₂"], "model": "The clean cell has 245 atoms and is 11.0 × 11.0 Å in the plane. It repeats 14 Å of amorphous InGaZnO₄ and 13 Å of amorphous SiO₂, with no vacuum. The periodic stack has 14 Å of amorphous InGaZnO₄ and 13 Å of amorphous SiO₂, with two abrupt interfaces and no hydrogen. Both glasses were melted and quenched together, with walls to keep their cations from mixing, on the learned potential NEP89, and then annealed on the learned potential PET-MAD, while a restraint kept the layers from polarising along the normal. This one was chosen from 8 that r²SCAN relaxed, by their energies, gaps, built-in fields and odd coordinations. r²SCAN aged it by keeping whichever of 280 local disturbances lowered it, and relaxed its atoms and its period at a fixed area. It is one model of many possible local structures.", "method": "Plane-wave PAW DFT in our DFT code, with waves that fade out about a cutoff of 510 eV and end at 561, the one k-point (¼, ¼, ¼) and 0.01 eV of Gaussian smearing. A model of springs sketched routes for this step, with its possible partners and the sides from which they meet. A learned potential followed those, and proposed 2 routes. The meta-GGA r²SCAN took a single point at each one's top, and relaxed the ends of the lowest 1, with all atoms free in a fixed lattice. It ran a climbing-image nudged elastic band of five inner images on 1 of them. The screened hybrid HSE06 then relaxed that route's ends and band again. The values in the double range-separated hybrid HISS are single points on HSE06's structures. A charge's periodic images are removed by this study's own solution of Komsa and Pasquarello's model for layered dielectrics. A band edge is the bulk's in the same functional, lined up by the potential in its layer. Every functional's start, top and end were solved with a search for lower electronic states. This is one step at one site of one model, and another mechanism can be lower. The energies have no vibrations, tunnelling or temperature.", "known_errors": "Against 10 measured activation energies of H₂'s reaction with dangling bonds and of the H's loss, with zero-point terms, HSE06 was 0.35 eV off on average (16% of their size). That missed our marks, but beat predicting no change between like cases. The others' mean misses were: HISS 0.36 eV (17%), r²SCAN 0.39 eV (18%). At the Si and Ge of a channel, its barriers counted from H₂ in the gas were on average 0.33 eV too low (21%), and its energies to free an H atom 0.48 eV too high (18%). Some of the measured barriers count from H₂ dissolved in the oxide, which could move that first error by 0.1 eV (6%) either way. Those are all in Si, SiGe, SiC or SiO₂, and no other material's, passivant's or step's energy was checked. In 162 cases drawn at random, a wider search from another seed found a top over 0.1 eV lower in r²SCAN for 11, by up to 1.05 eV (65% of its barrier). In 124 cases, VASP's r²SCAN barrier on the same structures differed by 0.01 eV on average (0.9%).", "notes": ["The two paths differ in whether In31–O101 changes, so some of the functionals' spread may come from that."], "conventions": "The reaction energy is the end's less the start's. Each is this route's own local minimum, with the reactants or the products side by side, and their lowest form can lie well under it. Atoms keep their numbers in the clean stack, but for added ones and the site's own H, which follow those, and z runs across the layers. Each near atom is given in one periodic image, so a bond may cross the cell's edge. An IAO charge is an atom's charge in our DFT code's intrinsic atomic orbitals. This thin cell's gap is wider than the bulk's, so it can hold a carrier on atoms that it would leave in a thick layer.", "bonds_in_HSE06": {"broken": ["In31–O227", "Zn54–O236", "O101–H246"], "formed": ["In31–O101", "O236–H246"]}, "barrier_eV": {"HSE06": 0.05, "HISS": 0.0, "r²SCAN": 0.08}, "reverse_barrier_eV": {"HSE06": 0.15, "HISS": 0.2, "r²SCAN": 0.15}, "reaction_energy_eV": {"HSE06": -0.1, "HISS": -0.2, "r²SCAN": -0.07}, "agreement_of_the_functionals": {"spread_of_the_barrier": "0.08 eV, where HSE06's barrier is 0.05 eV", "all_give_the_reaction_energy_one_sign": true}, "paths": {"HSE06": {"distance_along_it_angstrom": [0.0, 0.35, 0.71, 0.93, 1.17, 1.39, 1.6], "uncorrected_energy_eV": [0.0, 0.02, 0.07, -0.01, -0.06, -0.08, -0.09], "lengths_angstrom": {"In31–O101": [2.53, 2.4, 2.26, 2.19, 2.17, 2.19, 2.2], "In31–O227": [2.36, 2.52, 2.74, 2.82, 2.89, 2.88, 2.85], "Zn54–O236": [2.27, 2.51, 2.81, 2.87, 2.83, 2.8, 2.78], "O101–H246": [0.99, 1.01, 1.14, 1.36, 1.5, 1.56, 1.59], "O236–H246": [1.74, 1.59, 1.27, 1.06, 1.02, 1.0, 1.0]}}, "r²SCAN": {"distance_along_it_angstrom": [0.0, 0.23, 0.45, 0.69, 0.96, 1.23, 1.52], "uncorrected_energy_eV": [0.0, 0.01, 0.05, 0.1, 0.01, -0.04, -0.05], "lengths_angstrom": {"In31–O227": [2.33, 2.38, 2.45, 2.55, 2.63, 2.66, 2.64], "Zn54–O236": [2.23, 2.36, 2.58, 2.76, 2.81, 2.77, 2.74], "O101–H246": [0.99, 1.0, 1.03, 1.17, 1.43, 1.57, 1.65], "O236–H246": [1.81, 1.7, 1.53, 1.26, 1.05, 1.01, 1.0]}}}, "hydrogen's_vibrations_in_r²SCAN": {"moving_atoms_with_all_others_held": ["H246"], "harmonic_modes_per_cm": {"start": [787, 1203, 3174], "top": [295, 1339, 1539], "end": [973, 1247, 2947]}, "note": "The top's unstable mode needs atoms that are held here, so it isn't among these, and the top's zero-point term keeps a mode too many.", "zero_point_energy_to_add_eV": {"barrier": {"H": -0.123, "D": -0.087}, "reverse_barrier": {"H": -0.124, "D": -0.087}, "reaction_energy": {"H": 0.0, "D": 0.0}}}, "electrons_in_HSE06": {"gap of amorphous InGaZnO₄, eV": 2.62, "start": {"iao_charges": {"H246": 0.35, "O101": -0.78, "O236": -1.19}}, "top": {"iao_charges": {"H246": 0.34, "O101": -0.83, "O236": -1.1}}, "end": {"iao_charges": {"H246": 0.34, "O101": -0.89, "O236": -1.0}}}, "ends_in_HSE06": {"start": [{"atom": "H246", "bonds_angstrom": {"O101": 0.987}}, {"atom": "O101", "bonds_angstrom": {"H246": 0.987, "Si161": 1.662}, "bond_angles_degrees": [106.6]}, {"atom": "O236", "bonds_angstrom": {"Zn43": 2.015, "Zn42": 2.033, "In39": 2.09, "Zn54": 2.274}, "bond_angles_degrees": [79.5, 96.6, 99.7, 117.8, 118.8, 134.4]}], "end": [{"atom": "H246", "bonds_angstrom": {"O236": 0.997}}, {"atom": "O101", "bonds_angstrom": {"Si161": 1.623, "In31": 2.2, "In39": 2.406}, "bond_angles_degrees": [100.6, 124.3, 134.9]}, {"atom": "O236", "bonds_angstrom": {"H246": 0.997, "Zn43": 2.077, "Zn42": 2.085, "In39": 2.164}, "bond_angles_degrees": [77.5, 84.9, 92.3, 97.3, 125.4, 133.9]}]}, "near_atoms_in_HSE06_angstrom": {"start": {"H246": [-0.08, 0.06, -0.16], "O101": [-0.88, 0.59, -0.39], "O236": [1.04, -0.78, 0.87], "In39": [-0.26, 0.21, 2.18], "Si161": [-1.9, -0.42, -1.23], "Zn42": [0.8, -2.19, -0.58], "O137": [-1.31, -1.87, -0.72], "Zn43": [2.47, 0.28, -0.07], "O68": [0.79, 2.09, 1.41], "In31": [0.34, 2.8, -0.58], "O124": [2.04, 1.73, -1.33], "O176": [2.58, -1.41, -1.19], "O201": [-1.83, -0.45, -2.83], "O223": [-3.42, 0.0, -0.83], "O100": [-0.59, 2.45, -2.39], "O217": [-1.5, 3.69, 0.05], "O84": [1.0, 0.87, 3.76], "O209": [1.54, -3.72, 0.29], "O139": [3.68, 0.85, 1.36], "Zn54": [2.31, -2.47, 1.71], "In26": [2.95, 0.45, 3.25], "O188": [0.68, -3.38, 2.81], "O228": [2.87, -1.56, 3.45], "O227": [1.5, 4.52, 0.55]}, "top, those over 0.1 Å from the start": {"H246": [0.0, 0.0, 0.0], "O236": [0.88, -0.6, 0.7], "In31": [0.18, 2.61, -0.63], "O100": [-0.68, 2.44, -2.49], "Zn54": [2.48, -2.66, 1.73], "O227": [1.53, 4.62, 0.64]}, "end, those over 0.1 Å from the start": {"H246": [0.34, -0.17, 0.09], "O101": [-0.98, 0.68, -0.22], "O236": [0.98, -0.62, 0.7], "In39": [-0.4, 0.31, 2.09], "Si161": [-1.87, -0.35, -1.11], "Zn43": [2.61, 0.31, -0.18], "In31": [0.13, 2.53, -0.63], "O201": [-1.78, -0.39, -2.73], "O100": [-0.68, 2.41, -2.51], "Zn54": [2.51, -2.7, 1.74], "O227": [1.55, 4.64, 0.66]}}, "run_times": ["r²SCAN relaxation in our DFT code (245 atoms): 64 s on 16 vCPUs (AMD EPYC).", "r²SCAN single point with a search for lower states in our DFT code, 4 runs (245 to 246 atoms): 119 to 182 s each on 16 vCPUs (AMD EPYC).", "sketches of the reaction's routes from a model of springs: 3 s on 2 vCPUs (AMD EPYC).", "searches for saddles and their ends with a learned potential, and not DFT (246 atoms): 13 s on one shared H100.", "r²SCAN single point in our DFT code, 2 runs (246 atoms): 36 s each on 16 vCPUs (AMD EPYC).", "r²SCAN relaxation of a reaction's end in our DFT code, 2 runs (246 atoms): 96 to 98 s each on 16 vCPUs (AMD EPYC).", "r²SCAN elastic band in our DFT code (246 atoms): 555 s on 16 vCPUs (AMD EPYC).", "HSE06 relaxation in our DFT code (245 atoms): 499 s on 16 vCPUs (AMD EPYC).", "HSE06 single point with a search for lower states in our DFT code, 3 runs (245 to 246 atoms): 36 to 45 s each on one H200.", "HSE06 relaxation of a reaction's end in our DFT code (246 atoms): 15 s on one H200.", "HSE06 relaxation of a reaction's end in our DFT code (246 atoms): 15 s on one H100.", "HSE06 elastic band in our DFT code (246 atoms): 77 s on one H200.", "HSE06 single point with a search for lower states in our DFT code (246 atoms): 37 s on one H100.", "HISS single point with a search for lower states in our DFT code, 3 runs (245 to 246 atoms): 53 to 61 s each on one H200.", "HISS single point with a search for lower states in our DFT code (246 atoms): 55 s on one H100.", "r²SCAN displacements of hydrogen in our DFT code, 3 runs (246 atoms): 173 to 192 s each on 16 vCPUs (AMD EPYC)."]}